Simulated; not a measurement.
{"case": "P in place of Si at the interface of C54-TiSi₂(311) on Si(111)", "method": "The results below are calculated by density functional theory, and not measured. Each follows the name of its functional. The learned potential PET-MAD relaxed 312 starting structures. From its lowest and displacements of the best, r²SCAN in our DFT code (PAW, 500 eV, Gaussian smearing of 0.1 eV) relaxed 28 to 0.02 eV/Å on a shifted 3×2 k-mesh, and gave the listed sites' values on 6×4. The slab has a dipole correction. Its two ends are held, at the distance that PET-MAD's relaxation or else the clean cell gave, unless r²SCAN's stress across it was over 0.3 GPa and so reset that. HSE06, also in our DFT code, ran on the whole cell at r²SCAN's structures. Its value is its difference from r²SCAN on 4×3, added to r²SCAN's. Taking that on 3×2 instead moves the energies and shifts that are given by up to 0.01 eV. For 2 of HSE06's sites our DFT code warned that a state with a gap or unpaired electrons might lie lower, which wasn't pursued. Band edges are the bulk crystal's in the same functional, placed in the cell by the potential at its atoms. For the lower density, only each region's lowest site, and any undistorted rival of a distorted one, were relaxed again by r²SCAN in a wider cell, with spin where they had it and values on 2×3. The meshes leave a change of under about 0.03 eV between the densities unresolved. A site has spin only where a moment is given. Nothing has spin–orbit coupling.", "check_against_measurements": "This method failed its check against measurements: r²SCAN missed 14 segregation and partition energies at silicides and germanides by 0.46 eV (root mean square), against 0.28 eV for guessing zero, though nearly all of those rest on one study each and about half weren't at equilibrium. Its shifts at the lowest site missed 22 measured changes in the effective barrier, mostly at unknown densities of dopant, by 0.26 eV, against 0.29 eV for guessing no change, and had the right sign for only 11 of the 15 that were 0.1 eV or more. No measurement tested the segregation energy from the semiconductor's interior, which site is lowest, the barriers themselves, or any value in HSE06 or at the lower density.", "numerical_checks": "In 24 cases at contacts, r²SCAN single points in VASP came within 0.08 eV of our DFT code's for one segregation energy each and any shift, and a finer k-mesh moved those by up to 0.04 eV. A longer search found no lower site for that energy but for a form of Se in Si that only a dense sheet can take. A slab thinner by a fifth moved four dopants' energies at one contact by up to 0.07 eV from the semiconductor's interior and 0.13 eV from the metal's.", "limits": "This is one ordered interface at 0 K, with one dopant atom in each cell. It has no steps, dislocations, vacancies, clusters or second phases, which can dominate a real sample, and nothing tests whether so much of the dopant would dissolve.", "interface": "Calculated figures here are r²SCAN's, unless another method is named. C54-TiSi₂ (space group Fddd, with a = 8.23, b = 4.78 and c = 8.52 Å before straining) is laid with its (311) face on Si(111), and its [−1 2 1] direction along the semiconductor's [1 0 −1]. The semiconductor has r²SCAN's own lattice, and the contact is strained to fit it, by +1.2% along that direction and +4.1% across it, with a shear strain of 0.7%. That leaves it under a mean tension of 6.1 GPa, which a relaxed film lacks. That stress lowers a dopant's energy inside the contact by about 0.19 eV for each 5 Å³ that it adds, and does the opposite for one that shrinks the crystal. This orientation was picked because it fits a small cell, and needn't be the one in which a real film grows. The Si ends in a plane of 6 Si. The next plane has 8 Si and 4 Ti, and the one over it 8 Si and 4 Ti. The bonds from the semiconductor to the contact, up to 1.2 times the sum of the covalent radii, are 10 Si–Ti of 2.58 to 3.19 Å and 5 Si–Si of 2.35 to 2.54 Å. The slab has 29 Å of the semiconductor under 14 Å of the contact. The contact's far face is held on the strained crystal's sites, and is bare. Hydrogen closes every bond of the semiconductor's far face. The learned potential PET-MAD searched over where each crystal ends and how the two lie, with single atoms of Ti and Si added or removed, and r²SCAN relaxed 10 of its lowest structures. The lowest of those was taken. Short anneals with that potential then found no lower arrangement of the same atoms. The search may have missed a lower structure, and kept only abrupt ones, so any mixing or further reaction of the two crystals is left out. The structure wasn't compared with a measured one.", "definitions": "The segregation energy is that of the cell with P on the lowest site found at the interface, less that with it on the lowest found in one side's interior, both in place of Si. It is negative where the dopant prefers the interface, which reaches from about 4.6 Å under the boundary to 4.5 Å over it. The boundary is the height at which Si, below, meets C54-TiSi₂. The energies in sites count from that lowest site at the interface. Every cell is neutral and has one dopant, so in an interior too the dopants form a sheet. Its carriers can pass to the other side, 1 to 2 nm away, so that reference isn't a bulk crystal's at a set Fermi level. The shift is the doped cell's barrier for electrons less the clean cell's, from the electrostatic potential at the deep atoms of each side, so that it includes any band bending in the first 1 to 2 nm. The barrier for holes changes by as much the other way. A barrier lies between the Fermi level and a band edge of bulk Si, and is negative where the Fermi level is in that band. P was also tried in place of Ti or as an interstitial, with DFT only where the potential put that near the lowest. Sites that replace different atoms are compared at the chemical potentials that the crystals Si and TiSi₂ set.", "warnings": ["In r²SCAN the fit leaves C54-TiSi₂ under a mean tension of 6.1 GPa, which can move a misfitting dopant's energy there by tenths of an eV from a relaxed film's.", "Some of these results are doubtful; see the notes after them."], "dopant_density_in_1e14_per_cm2": 1.3, "segregation_energy_eV": {"from the interior of Si": {"r2SCAN": -0.97, "HSE06": -1.05}, "from the interior of C54-TiSi₂": {"r2SCAN": -0.24, "HSE06": -0.23}}, "electron_barrier_shift_eV": {"r2SCAN": -0.05, "HSE06": -0.06}, "lowest_site_at_the_interface": {"relaxed_in": "r2SCAN", "place": "the first atomic layer of C54-TiSi₂", "sort": "in place of Si", "height_over_the_boundary_A": 0.9, "neighbours": "2 Si at 2.28 to 2.45 Å and 4 Ti at 2.51 to 2.63 Å", "replaces_atom": 131}, "partition_energy_eV": {"inside C54-TiSi₂ less inside Si": {"r2SCAN": -0.73, "HSE06": -0.82}}, "barriers_eV": {"r2SCAN": {"clean": {"for electrons": 0.29, "for holes": 0.49}, "doped": {"for electrons": 0.24, "for holes": 0.54}}, "HSE06": {"clean": {"for electrons": 0.42, "for holes": 0.73}, "doped": {"for electrons": 0.36, "for holes": 0.79}}}, "at_a_lower_density_in_r2SCAN": {"dopant_density_in_1e14_per_cm2": 0.43, "segregation_energy_eV": {"from the interior of Si": -0.88, "from the interior of C54-TiSi₂": -0.24}, "electron_barrier_shift_eV": -0.01, "neighbours_at_the_interface": "2 Si at 2.28 to 2.46 Å and 4 Ti at 2.51 to 2.63 Å"}, "sites": [{"relaxed_in": "r2SCAN", "place": "the interior of Si", "sort": "in place of Si", "height_over_the_boundary_A": -14.5, "neighbours": "4 Si at 2.34 to 2.37 Å", "replaces_atom": 52, "counts_as_the_interface": false, "energy_eV": {"r2SCAN": 0.97, "HSE06": 1.05}, "raises_the_upper_ends_levels_against_the_lowers_by_eV": {"r2SCAN": 0.34}}, {"relaxed_in": "r2SCAN", "place": "the sixth atomic layer of Si", "sort": "in place of Si", "height_over_the_boundary_A": -8.2, "neighbours": "4 Si at 2.33 to 2.36 Å", "replaces_atom": 56, "counts_as_the_interface": false, "energy_eV": {"r2SCAN": 0.87}, "raises_the_upper_ends_levels_against_the_lowers_by_eV": {"r2SCAN": 0.3}}, {"relaxed_in": "r2SCAN", "place": "the third atomic layer of Si", "sort": "in place of Si", "height_over_the_boundary_A": -4.4, "neighbours": "4 Si at 2.31 to 2.34 Å", "replaces_atom": 104, "counts_as_the_interface": true, "energy_eV": {"r2SCAN": 0.58, "HSE06": 0.59}, "electron_barrier_shift_eV": {"r2SCAN": -0.27, "HSE06": -0.39}}, {"relaxed_in": "r2SCAN", "place": "the first atomic layer of Si", "sort": "in place of Si", "height_over_the_boundary_A": -1.3, "neighbours": "3 Si at 2.31 to 2.34 Å and 1 Ti at 2.53 Å", "replaces_atom": 106, "counts_as_the_interface": true, "energy_eV": {"r2SCAN": 0.21}, "electron_barrier_shift_eV": {"r2SCAN": -0.05}}, {"relaxed_in": "r2SCAN", "place": "the first atomic layer of C54-TiSi₂", "sort": "in place of Si", "height_over_the_boundary_A": 0.9, "neighbours": "3 Si at 2.29 to 2.69 Å and 3 Ti at 2.48 to 2.74 Å", "replaces_atom": 150, "counts_as_the_interface": true, "energy_eV": {"r2SCAN": 0.05}, "electron_barrier_shift_eV": {"r2SCAN": -0.05}}, {"relaxed_in": "r2SCAN", "place": "the first atomic layer of C54-TiSi₂", "sort": "in place of Si", "height_over_the_boundary_A": 0.9, "neighbours": "2 Si at 2.28 to 2.45 Å and 4 Ti at 2.51 to 2.63 Å", "replaces_atom": 131, "counts_as_the_interface": true, "energy_eV": {"r2SCAN": 0.0, "HSE06": 0.0}, "electron_barrier_shift_eV": {"r2SCAN": -0.05, "HSE06": -0.06}}, {"relaxed_in": "r2SCAN", "place": "the first atomic layer of C54-TiSi₂", "sort": "in place of Si", "height_over_the_boundary_A": 1.1, "neighbours": "2 Si at 2.42 to 2.44 Å and 3 Ti at 2.49 to 2.60 Å", "replaces_atom": 132, "counts_as_the_interface": true, "energy_eV": {"r2SCAN": 0.04, "HSE06": 0.03}, "electron_barrier_shift_eV": {"r2SCAN": 0.0, "HSE06": 0.01}}, {"relaxed_in": "r2SCAN", "place": "the first atomic layer of C54-TiSi₂", "sort": "in place of Si", "height_over_the_boundary_A": 1.5, "neighbours": "1 Si at 2.37 Å and 4 Ti at 2.47 to 2.66 Å", "replaces_atom": 130, "counts_as_the_interface": true, "energy_eV": {"r2SCAN": 0.1}, "electron_barrier_shift_eV": {"r2SCAN": 0.02}}, {"relaxed_in": "r2SCAN", "place": "the interior of C54-TiSi₂", "sort": "in place of Si", "height_over_the_boundary_A": 8.1, "neighbours": "5 Ti at 2.51 to 2.74 Å and 3 Si at 2.62 to 2.68 Å", "replaces_atom": 166, "counts_as_the_interface": false, "energy_eV": {"r2SCAN": 0.24, "HSE06": 0.23}}, {"relaxed_in": "r2SCAN", "place": "the interior of C54-TiSi₂", "sort": "in place of Si", "height_over_the_boundary_A": 9.9, "neighbours": "5 Ti at 2.51 to 2.73 Å and 3 Si at 2.64 to 2.71 Å", "replaces_atom": 174, "counts_as_the_interface": false, "energy_eV": {"r2SCAN": 0.25}}], "change_in_an_electrons_potential_energy": {"about": "In r²SCAN, with the dopant on that lowest site: the median over the other atoms in slices of 4 Å, against the deep atoms of Si.", "height_over_the_boundary_A": [-30, -27, -23, -18, -14, -10, -6, -1, 2, 6, 9, 14], "eV": [0.0, 0.0, 0.0, 0.0, 0.0, 0.0, 0.0, 0.02, 0.02, 0.04, 0.05, 0.05]}, "structures": {"about": "Cartesian positions in Å, both relaxed in r²SCAN. The doped one has the lowest site at the interface, and began from PET-MAD's relaxed structure. Atoms count from 1.", "cell": [[-7.6993, 0.0, 0.0], [1.9248, -10.0016, 0.0], [0.0, 0.0, 59.6042]], "boundary_z": 38.16, "held_atoms": [1, 2, 8, 9, 15, 16, 22, 23, 29, 30, 36, 37, 43, 44, 45, 46, 47, 48, 181, 182, 183, 184, 185, 186, 205, 206, 207, 208, 209, 210], "clean": ["Si -0.005 -6.665 7.995", "Si -5.780 -5.554 8.754", "Si -5.777 -5.553 11.109", "Si -3.852 -4.442 11.896", "Si -3.850 -4.442 14.253", "Si -1.925 -3.331 15.039", "Si -1.923 -3.331 17.396", "Si -1.930 -3.331 7.995", "Si -0.005 -2.219 8.755", "Si -0.002 -2.219 11.110", "Si -5.777 -1.108 11.897", "Si -5.774 -1.108 14.254", "Si -1.925 -9.999 15.041", "Si -1.922 -9.998 17.399", "Si -3.855 -6.665 7.995", "Si -1.930 -5.553 8.755", "Si -1.927 -5.553 11.110", "Si -0.002 -4.443 11.897", "Si 0.000 -4.442 14.254", "Si -5.774 -3.331 15.040", "Si -5.772 -3.331 17.397", "Si -5.780 -3.331 7.995", "Si -3.855 -2.220 8.755", "Si -3.852 -2.219 11.110", "Si -1.927 -1.108 11.897", "Si -1.925 -1.108 14.254", "Si 1.925 -9.999 15.040", "Si 1.927 -9.998 17.398", "Si 1.920 -9.999 7.996", "Si -3.855 -8.887 8.755", "Si -3.852 -8.887 11.110", "Si -1.927 -7.776 11.897", "Si -1.925 -7.776 14.254", "Si 0.000 -6.665 15.041", "Si 0.003 -6.665 17.399", "Si -1.930 -9.999 7.996", "Si -0.005 -8.887 8.755", "Si -0.002 -8.887 11.110", "Si -5.777 -7.776 11.897", "Si -5.775 -7.776 14.254", "Si -3.849 -6.665 15.040", "Si -3.847 -6.664 17.398", "H -0.006 -6.665 6.500", "H -1.930 -3.330 6.500", "H -3.855 -6.665 6.500", "H -5.780 -3.330 6.500", "H 1.920 -9.999 6.501", "H -1.930 -9.998 6.501", "Si 0.002 -2.221 18.182", "Si 0.005 -2.221 20.539", "Si -5.770 -1.110 21.323", "Si -5.767 -1.110 23.679", "Si -1.918 -10.000 24.461", "Si -3.841 0.002 26.814", "Si 0.009 -8.898 27.601", "Si 0.013 -8.905 29.954", "Si -5.770 -7.782 30.723", "Si 0.003 -8.887 18.186", "Si 0.005 -8.887 20.544", "Si -5.769 -7.776 21.330", "Si -5.766 -7.776 23.689", "Si -3.843 -6.662 24.479", "Si -3.843 -6.660 26.840", "Si -1.912 -5.556 27.627", "Si -1.909 -5.555 29.989", "Si 0.002 -4.428 30.797", "Si -3.847 -2.221 18.183", "Si -3.844 -2.221 20.540", "Si -1.919 -1.110 21.326", "Si -1.917 -1.111 23.683", "Si 0.009 0.000 24.467", "Si -7.688 -0.001 26.822", "Si -3.839 -8.890 27.604", "Si -3.837 -8.890 29.958", "Si -1.905 -7.797 30.741", "Si -3.847 -8.887 18.184", "Si -3.845 -8.887 20.542", "Si -1.921 -7.775 21.329", "Si -1.920 -7.774 23.686", "Si 0.007 -6.666 24.473", "Si 0.008 -6.667 26.831", "Si -5.773 -5.549 27.622", "Si -5.778 -5.544 29.981", "Si -3.842 -4.434 30.739", "Si -5.771 -5.554 18.186", "Si -5.769 -5.553 20.544", "Si -3.844 -4.442 21.332", "Si -3.841 -4.440 23.691", "Si -1.914 -3.332 24.478", "Si -1.910 -3.331 26.839", "Si 0.013 -2.216 27.630", "Si 0.019 -2.213 29.995", "Si -5.746 -1.100 30.770", "Si -1.922 -5.553 18.185", "Si -1.920 -5.552 20.543", "Si 0.005 -4.442 21.329", "Si 0.008 -4.442 23.688", "Si -5.767 -3.329 24.475", "Si -5.765 -3.327 26.835", "Si -3.836 -2.214 27.612", "Si -3.829 -2.212 29.968", "Si -1.910 -1.112 30.788", "Si -5.774 -7.790 33.065", "Si -3.840 -6.678 33.782", "Si -3.822 -6.613 36.098", "Si -1.895 -5.645 37.032", "Si -0.009 -4.413 33.170", "Si -5.750 -3.319 33.932", "Si -5.720 -3.273 36.301", "Si -3.899 -2.225 37.466", "Si -1.898 -7.793 33.095", "Si 0.013 -6.664 33.854", "Si 0.045 -6.677 36.198", "Si -5.753 -5.545 36.970", "Si -3.858 -4.438 33.085", "Si -1.975 -3.354 33.979", "Si -1.959 -3.311 36.371", "Si 0.027 -2.187 37.013", "Si -5.744 -1.105 33.135", "Si -3.814 -0.003 33.952", "Si -3.743 -0.004 36.336", "Si 0.174 -8.879 37.071", "Si -1.901 -1.131 33.165", "Si -5.744 -9.991 33.901", "Si -5.620 -9.974 36.257", "Si -3.748 -8.755 37.034", "Ti -0.585 -0.309 39.518", "Ti -2.727 -4.400 39.128", "Si -2.671 -1.862 39.653", "Si -5.151 -3.692 39.618", "Si -0.505 -2.902 39.192", "Si -5.870 -1.144 39.292", "Ti -2.636 -8.344 41.699", "Ti -6.647 -2.582 41.297", "Si -4.844 -9.995 41.819", "Si -1.324 -1.669 41.788", "Si -4.409 -0.908 41.263", "Si -0.223 -9.242 41.332", "Ti 1.183 -6.410 44.045", "Ti -2.875 -0.623 43.548", "Si -1.046 -8.055 44.082", "Si -3.338 -9.756 44.017", "Si 1.277 -8.969 43.523", "Si -4.125 -7.315 43.566", "Ti 0.369 -5.284 39.558", "Ti -1.804 -9.588 38.938", "Si -1.866 -6.865 39.484", "Si -4.200 -8.688 39.406", "Si 0.282 -7.881 39.244", "Si -4.886 -6.035 39.141", "Ti -3.541 -3.333 41.757", "Ti -5.676 -7.571 41.178", "Si -5.774 -5.000 41.865", "Si -0.390 -6.683 41.729", "Si -3.433 -5.894 41.279", "Si -1.154 -4.240 41.383", "Ti 0.225 -1.395 44.049", "Ti -1.895 -5.629 43.549", "Si -2.006 -3.050 44.100", "Si -4.299 -4.763 44.017", "Si 0.313 -3.971 43.532", "Si -5.082 -2.299 43.587", "Ti -2.744 -4.474 46.310", "Ti -4.871 -8.693 45.804", "Si -4.969 -6.126 46.361", "Si 0.439 -7.808 46.278", "Si -2.665 -7.044 45.759", "Si -0.352 -5.357 45.844", "Ti -6.671 -2.546 48.572", "Ti -1.094 -6.762 48.063", "Si -1.200 -4.192 48.609", "Si -3.480 -5.863 48.547", "Si -6.568 -5.115 48.041", "Si -4.277 -3.416 48.095", "Ti -2.899 -0.589 50.856", "Ti -5.016 -4.821 50.359", "Si -5.063 -2.253 50.893", "Si 0.284 -3.974 50.809", "Si -2.791 -3.169 50.309", "Si -0.483 -1.494 50.405", "Ti -4.902 -8.685 53.062", "Ti -1.255 -2.908 52.556", "Si -1.350 -0.335 53.104", "Si -3.643 -2.025 53.033", "Si -6.732 -1.256 52.513", "Si -2.514 -9.568 52.584", "Ti -1.781 -9.472 46.307", "Ti -5.828 -3.692 45.814", "Si -5.926 -1.121 46.362", "Si -0.515 -2.813 46.288", "Si -3.613 -2.041 45.768", "Si -1.316 -0.356 45.839", "Ti -5.710 -7.545 48.574", "Ti -2.056 -1.761 48.064", "Si -0.240 -9.191 48.608", "Si -4.445 -0.860 48.547", "Si -7.531 -0.113 48.039", "Si -3.319 -8.417 48.092", "Ti -1.937 -5.592 50.855", "Ti -4.053 -9.821 50.362", "Si -4.098 -7.254 50.894", "Si 1.243 -8.979 50.807", "Si -1.828 -8.170 50.308", "Si 0.481 -6.492 50.409", "Ti -5.864 -3.684 53.062", "Ti -0.293 -7.909 52.556", "Si -0.388 -5.336 53.104", "Si -2.681 -7.026 53.033", "Si -5.769 -6.257 52.513", "Si -3.476 -4.567 52.584"], "doped": ["Si -0.005 -6.665 8.008", "Si -5.780 -5.554 8.767", "Si -5.779 -5.559 11.122", "Si -3.854 -4.449 11.909", "Si -3.852 -4.453 14.265", "Si -1.927 -3.343 15.051", "Si -1.926 -3.347 17.408", "Si -1.930 -3.331 8.008", "Si -0.005 -2.219 8.768", "Si -0.004 -2.225 11.123", "Si -5.778 -1.115 11.910", "Si -5.777 -1.119 14.267", "Si -1.927 -10.010 15.053", "Si -1.926 -10.015 17.411", "Si -3.855 -6.665 8.008", "Si -1.930 -5.553 8.767", "Si -1.929 -5.559 11.122", "Si -0.004 -4.449 11.909", "Si -0.003 -4.453 14.266", "Si -5.777 -3.343 15.052", "Si -5.775 -3.348 17.409", "Si -5.780 -3.331 8.008", "Si -3.855 -2.220 8.768", "Si -3.854 -2.225 11.123", "Si -1.929 -1.115 11.909", "Si -1.927 -1.119 14.266", "Si 1.922 -10.010 15.053", "Si 1.923 -10.015 17.410", "Si 1.920 -9.999 8.008", "Si -3.855 -8.887 8.768", "Si -3.854 -8.893 11.123", "Si -1.929 -7.782 11.910", "Si -1.927 -7.787 14.267", "Si -0.002 -6.676 15.053", "Si -0.001 -6.681 17.411", "Si -1.930 -9.999 8.009", "Si -0.005 -8.887 8.768", "Si -0.004 -8.893 11.123", "Si -5.778 -7.782 11.910", "Si -5.777 -7.787 14.267", "Si -3.852 -6.676 15.053", "Si -3.851 -6.681 17.410", "H -0.006 -6.665 6.513", "H -1.930 -3.330 6.513", "H -3.855 -6.665 6.513", "H -5.780 -3.330 6.513", "H 1.920 -9.999 6.513", "H -1.930 -9.998 6.514", "Si -0.001 -2.238 18.194", "Si 0.000 -2.243 20.551", "Si -5.774 -1.133 21.335", "Si -5.772 -1.138 23.691", "Si -1.923 -10.028 24.472", "Si -3.847 -0.031 26.825", "Si 0.004 -8.932 27.610", "Si 0.008 -8.944 29.962", "Si -5.777 -7.825 30.736", "Si -0.001 -8.904 18.198", "Si 0.000 -8.908 20.556", "Si -5.774 -7.798 21.342", "Si -5.772 -7.802 23.700", "Si -3.849 -6.690 24.490", "Si -3.849 -6.693 26.851", "Si -1.918 -5.588 27.638", "Si -1.917 -5.592 29.999", "Si -0.005 -4.465 30.805", "Si -3.850 -2.237 18.194", "Si -3.849 -2.242 20.551", "Si -1.924 -1.133 21.337", "Si -1.922 -1.138 23.694", "Si 0.004 -0.028 24.476", "Si -7.693 -0.034 26.831", "Si -3.845 -8.924 27.615", "Si -3.843 -8.928 29.968", "Si -1.909 -7.836 30.746", "Si -3.851 -8.904 18.196", "Si -3.850 -8.909 20.554", "Si -1.925 -7.797 21.340", "Si -1.925 -7.801 23.698", "Si 0.001 -6.693 24.485", "Si 0.002 -6.700 26.843", "Si -5.779 -5.583 27.634", "Si -5.786 -5.585 29.994", "Si -3.852 -4.471 30.748", "Si -5.775 -5.570 18.197", "Si -5.773 -5.575 20.556", "Si -3.849 -4.464 21.343", "Si -3.847 -4.467 23.703", "Si -1.920 -3.359 24.490", "Si -1.916 -3.363 26.851", "Si 0.007 -2.248 27.641", "Si 0.013 -2.249 30.006", "Si -5.753 -1.137 30.786", "Si -1.926 -5.570 18.197", "Si -1.924 -5.574 20.555", "Si 0.001 -4.465 21.342", "Si 0.003 -4.469 23.700", "Si -5.772 -3.357 24.488", "Si -5.770 -3.360 26.848", "Si -3.842 -2.246 27.625", "Si -3.836 -2.247 29.981", "Si -1.915 -1.151 30.801", "Si -5.781 -7.841 33.080", "Si -3.844 -6.725 33.778", "Si -3.827 -6.672 36.087", "Si -1.913 -5.703 37.033", "Si -0.018 -4.456 33.177", "Si -5.764 -3.358 33.946", "Si -5.718 -3.311 36.317", "Si -3.907 -2.261 37.497", "Si -1.901 -7.838 33.098", "Si 0.008 -6.706 33.859", "Si 0.040 -6.710 36.199", "Si -5.744 -5.590 36.956", "Si -3.874 -4.481 33.092", "Si -1.988 -3.402 33.980", "Si -1.990 -3.373 36.366", "Si 0.000 -2.266 37.013", "Si -5.750 -1.144 33.152", "Si -3.816 -0.044 33.966", "Si -3.731 -0.041 36.348", "Si 0.178 -8.903 37.087", "Si -1.906 -1.175 33.179", "Si -5.750 -10.042 33.934", "Si -5.623 -10.031 36.303", "Si -3.743 -8.803 37.045", "Ti -0.558 -0.374 39.526", "Ti -2.704 -4.379 39.126", "Si -2.671 -1.860 39.703", "Si -5.098 -3.689 39.620", "P -0.538 -2.926 39.127", "Si -5.823 -1.145 39.244", "Ti -2.636 -8.333 41.707", "Ti -6.689 -2.592 41.230", "Si -4.848 -10.005 41.819", "Si -1.339 -1.661 41.815", "Si -4.441 -0.899 41.266", "Si -0.218 -9.236 41.332", "Ti 1.178 -6.400 44.044", "Ti -2.883 -0.614 43.550", "Si -1.043 -8.048 44.085", "Si -3.344 -9.744 44.020", "Si 1.280 -8.962 43.524", "Si -4.131 -7.309 43.568", "Ti 0.358 -5.228 39.572", "Ti -1.796 -9.594 38.945", "Si -1.864 -6.851 39.482", "Si -4.197 -8.694 39.419", "Si 0.279 -7.888 39.252", "Si -4.904 -6.034 39.132", "Ti -3.546 -3.323 41.766", "Ti -5.679 -7.566 41.178", "Si -5.784 -4.987 41.864", "Si -0.389 -6.675 41.733", "Si -3.448 -5.889 41.269", "Si -1.176 -4.254 41.419", "Ti 0.220 -1.387 44.054", "Ti -1.904 -5.629 43.551", "Si -2.009 -3.044 44.106", "Si -4.308 -4.755 44.014", "Si 0.314 -3.959 43.538", "Si -5.094 -2.290 43.586", "Ti -2.749 -4.467 46.310", "Ti -4.877 -8.687 45.808", "Si -4.974 -6.119 46.362", "Si 0.434 -7.801 46.277", "Si -2.669 -7.038 45.758", "Si -0.355 -5.351 45.844", "Ti -6.674 -2.541 48.573", "Ti -1.097 -6.757 48.065", "Si -1.204 -4.187 48.609", "Si -3.483 -5.858 48.546", "Si -6.572 -5.109 48.042", "Si -4.281 -3.411 48.095", "Ti -2.899 -0.587 50.856", "Ti -5.018 -4.820 50.360", "Si -5.064 -2.251 50.893", "Si 0.283 -3.972 50.809", "Si -2.792 -3.166 50.312", "Si -0.483 -1.491 50.408", "Ti -4.902 -8.685 53.062", "Ti -1.255 -2.908 52.556", "Si -1.350 -0.335 53.104", "Si -3.643 -2.025 53.033", "Si -6.732 -1.256 52.513", "Si -2.514 -9.568 52.584", "Ti -1.786 -9.466 46.307", "Ti -5.834 -3.686 45.814", "Si -5.933 -1.114 46.365", "Si -0.519 -2.803 46.289", "Si -3.622 -2.035 45.768", "Si -1.322 -0.351 45.842", "Ti -5.712 -7.540 48.574", "Ti -2.060 -1.757 48.067", "Si -0.244 -9.187 48.608", "Si -4.448 -0.856 48.547", "Si -7.536 -0.108 48.041", "Si -3.323 -8.413 48.092", "Ti -1.939 -5.591 50.854", "Ti -4.054 -9.819 50.363", "Si -4.099 -7.252 50.895", "Si 1.242 -8.977 50.808", "Si -1.829 -8.168 50.310", "Si 0.479 -6.489 50.410", "Ti -5.864 -3.684 53.062", "Ti -0.293 -7.909 52.556", "Si -0.388 -5.336 53.104", "Si -2.681 -7.026 53.033", "Si -5.769 -6.257 52.513", "Si -3.476 -4.567 52.584"]}, "notes_on_the_results": {"warnings": ["On some of the other sites r²SCAN's Fermi level reaches a band edge, which limits their shifts.", "In r²SCAN a site about halfway to the interior of Si differs from the like site there by −0.11 eV, so that reference depends on its depth or its neighbours."]}, "run_times": ["r²SCAN relaxation in our DFT code, 29 runs (210 to 211 atoms): 240 to 760 s each on 16 vCPUs (AMD EPYC, Intel Xeon).", "search of the dopant's sites with the learned potential PET-MAD (210 atoms): 1,103 s on 16 vCPUs (AMD EPYC).", "r²SCAN single point in our DFT code, 27 runs (2 to 210 atoms): 3 to 668 s each on 16 vCPUs (AMD EPYC).", "HSE06 single point in our DFT code, 6 runs (210 atoms): 494 to 992 s each on 60 vCPUs (AMD EPYC, Intel Xeon).", "HSE06 single point in our DFT code, 6 runs (210 atoms): 208 to 392 s each on 32 vCPUs (AMD EPYC).", "r²SCAN relaxation in our DFT code, 4 runs (630 atoms): 1,293 to 2,134 s each on 60 vCPUs (AMD EPYC, Intel Xeon).", "run in our DFT code that needed a larger machine, 3 runs (630 atoms): 1,130 to 2,090 s each on 60 vCPUs (AMD EPYC, Intel Xeon).", "r²SCAN single point in our DFT code, 4 runs (630 atoms): 330 to 1,236 s each on 60 vCPUs (AMD EPYC).", "r²SCAN band edges of a bulk crystal in our DFT code, 2 runs (2 atoms): 5 s each on 16 vCPUs (AMD EPYC).", "HSE06 band edges of a bulk crystal in our DFT code (2 atoms): 7 s on 16 vCPUs (AMD EPYC)."]}